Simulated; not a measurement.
{"reaction": "MoHCl3 → MoCl2 + HCl", "what": "Reductive elimination of H–Cl from trichlorohydridomolybdenum, in the gas", "about": "Each species is calculated as one uncharged molecule in vacuum, in its lowest form found, whatever its form in a real solid, liquid or vapour. Molecules are chosen to fill series, and some have never been made.", "series": ["Reductive elimination of H–Cl from MHCl3, in the gas", "Reductive elimination of H–X from MoHX3, in the gas"], "method": {"program": "The DFT code, in Gaussian basis sets, with all electrons and scalar relativity (X2C).", "structures": "Shapes, conformers and spins were searched with the learned potential OrbMol-v2. The lowest few of each spin were then relaxed in PBE0-D3(BJ), which also gave the harmonic vibrations. That used x2c-TZVPPall on C and H, and the energies' basis on other atoms.", "energies": "Single points on those structures, each with a search for lower electronic states, in x2c-TZVPPall (quadruple zeta from K on) with added diffuse functions, and with no counterpoise correction. Open shells are unrestricted, and so is a singlet where that lowers it. Each species has the spin that is lowest in ωB97M-V, which is the main method. ωB97M(2) is a double hybrid. Its second-order term can fail badly for a partly filled d shell, above all in the first row.", "CCSD(T)": "On restricted Hartree–Fock orbitals, in x2c-TZVPPall, plus MP2's change on going to x2c-QZVPPall with added diffuse functions. Hf to Hg instead have cc-pwCVTZ-PP and cc-pwCVQZ-PP, with core potentials. The valence is correlated, with any shells just under it, and the rest is frozen. It isn't extrapolated to a complete basis.", "thermal_terms": "An ideal gas at 1 bar, of rigid rotors with PBE0-D3(BJ)'s unscaled harmonic vibrations. The entropy of modes under about 100 cm⁻¹ is damped by Grimme's formula. Only one conformer counts, so entropies and free energies of floppy molecules are rough. All the methods share these terms, and the spin–orbit shift.", "charges_and_bond_orders": "Intrinsic charges and spin populations come from the DFT code's own form of intrinsic atomic orbitals, and bond orders are Wiberg–Mayer indices in similar orbitals.", "spin_orbit_coupling": "Its shift is that of self-consistent two-component PBE0, in a triple-zeta basis with spin–orbit core potentials on heavy atoms. A light degenerate radical has its first-order lowering instead, and a free F, Cl or Br atom has its hydride's shift plus that lowering (an atom's from the DFT code's built-in PBE atom)."}, "check_against_measurements": "This reaction counts as unchecked, as the check had too few cases like it. On 16 measured enthalpies of reductive elimination (of H2, CH4, SiH4 or a halogen, mostly from groups 13 and 14), ωB97M-V is off by a mean of 11 kJ/mol (3.7%), and passes the marks that were set beforehand.", "check_of_the_search": "Of 139 random reactions that were searched again, with 2.5 times the effort and other random starts, 0 of 263 species and 2 of 32 saddles came out over 4 kJ/mol lower. The largest fall in a barrier was 41 kJ/mol (13%). The reaction enthalpies moved by a mean of 0.1 kJ/mol (0.04%). That leaves out 1 whose repeat hadn't ended.", "doubts": ["Some of these results are doubtful; see the notes after them."], "products_less_reactants": {"enthalpy_at_298_K_kJ_per_mol": {"ωB97M-V": 186.1, "PBE0-D3(BJ)": 192.1, "r²SCAN-D4": 214.7, "ωB97M(2)": 194.7, "CCSD(T)": 190.9}, "agreement": "The 5 values agree on its sign. They span 29 kJ/mol, or 15% of ωB97M-V's.", "its_parts_kJ_per_mol": {"ωB97M-V electronic energy": 187.1, "spin–orbit shift": -0.2, "PBE0-D3(BJ) zero-point energy": -3.7, "heating to 298 K": 2.9}, "PBE0-D3(BJ)_entropy_at_298_K_J_per_mol_K": 147, "ωB97M-V_Gibbs_energy_at_1_bar_kJ_per_mol": {"298 K": 142, "500 K": 112, "700 K": 83}, "D3(BJ)_dispersion's_part_of_PBE0's_value_kJ_per_mol": 8.8}, "barrier": {"path": "One step, in the reactant's spin, in which a hydrogen moves from the centre to the ligand, which leaves. No other mechanism was searched, and one may be faster. No saddle in the product's spin was searched, nor the crossing to it, so the real rate may be higher or lower by powers of ten.", "search": "It's the lowest found in 16 tries with the learned potential OrbMol-v2, refined in PBE0-D3(BJ). It was followed downhill to both sides in PBE0-D3(BJ) too.", "check_against_measurements": "This reaction counts as unchecked, as the check had too few cases like it. A check on 9 measured activation energies (of β-hydride elimination from alkyls of B, Al and Ga, and of the decay of SiH4, Si2H6 and GeH4) missed its marks, as only 5 gave a saddle in PBE0. With ωB97M-V added for such saddles, 9 of the same cases give one, and ωB97M-V is off by a mean of 10 kJ/mol (6.3%), and most on Si2H6, whose saddle lies under its products. Its changes between like molecules are 83% off, and too few are clear for a verdict.", "notes": ["The saddle is a triplet, and leads to products of that spin or to their complex. Reaching the quintet product needs a change of spin, and a saddle in that spin may lie lower."], "from_the_separate_reactants_to_the_saddle_without_tunnelling": {"enthalpy_at_298_K_kJ_per_mol": {"ωB97M-V": 241.3, "PBE0-D3(BJ)": 249.0, "r²SCAN-D4": 262.4, "ωB97M(2)": 255.1}, "agreement": "The 4 values agree on its sign. They span 21 kJ/mol, or 9% of ωB97M-V's.", "no_value": {"CCSD(T)": "A species has opposed spins, which this run wasn't set up to hold."}, "its_parts_kJ_per_mol": {"ωB97M-V electronic energy": 243.3, "spin–orbit shift": -0.3, "PBE0-D3(BJ) zero-point energy": -3.2, "heating to 298 K": 1.5}, "PBE0-D3(BJ)_entropy_at_298_K_J_per_mol_K": 29, "ωB97M-V_Gibbs_energy_at_1_bar_kJ_per_mol": {"298 K": 233, "500 K": 228, "700 K": 224}, "D3(BJ)_dispersion's_part_of_PBE0's_value_kJ_per_mol": 1.1}, "saddle_in_PBE0-D3(BJ)": {"imaginary_wavenumber_cm⁻¹": 486, "breaking": [{"bond": "Mo–H", "length_Å": 2.433, "order": 0.1}, {"bond": "Mo–Cl", "length_Å": 2.6, "order": 0.34}], "forming": [{"bond": "Cl–H", "length_Å": 1.312, "order": 0.83}], "moving_hydrogen's_intrinsic_charge_e": 0.24, "centre's_intrinsic_charge_e": 0.71, "atoms_Å": "Mo 0.000 0.000 0.000; H 0.371 2.380 -0.338; Cl 0.748 2.315 0.916; Cl 0.562 -1.914 -1.071; Cl -2.125 0.334 0.712"}}, "rates": {"method": "Transition-state theory for this one path, with no tunnelling or recrossing. It's capped where the step or its reverse would outrun the collisions of hard spheres 5 Å across. No saddle in the product's spin was searched, nor the crossing to it, so the real rate may be higher or lower by powers of ten. It's the forward rate alone, in the high-pressure limit, so a small molecule at a reactor's pressure can be far slower, and a surface far faster. The rates aren't checked against measurements, and an error of 10 kJ/mol changes one 8-fold at 300 °C. The methods share their entropies, whose error can be tenfold too, and isn't in the spread.", "200 °C": {"log10_of_the_rate_per_s": {"ωB97M-V": -12.2, "PBE0-D3(BJ)": -13.1, "r²SCAN-D4": -14.6, "ωB97M(2)": -13.8}, "spread_across_methods_in_powers_of_ten": 2.3, "in_ωB97M-V": {"set_by": "the saddle", "ΔH_kJ_per_mol": 241, "log10_of_the_prefactor_of_exp(−ΔH/RT)_per_s": 14.3}}, "300 °C": {"log10_of_the_rate_per_s": {"ωB97M-V": -7.6, "PBE0-D3(BJ)": -8.2, "r²SCAN-D4": -9.5, "ωB97M(2)": -8.8}, "spread_across_methods_in_powers_of_ten": 1.9, "in_ωB97M-V": {"set_by": "the saddle", "ΔH_kJ_per_mol": 240, "log10_of_the_prefactor_of_exp(−ΔH/RT)_per_s": 14.3}}, "400 °C": {"log10_of_the_rate_per_s": {"ωB97M-V": -4.3, "PBE0-D3(BJ)": -4.9, "r²SCAN-D4": -5.9, "ωB97M(2)": -5.3}, "spread_across_methods_in_powers_of_ten": 1.6, "in_ωB97M-V": {"set_by": "the saddle", "ΔH_kJ_per_mol": 239, "log10_of_the_prefactor_of_exp(−ΔH/RT)_per_s": 14.3}}}, "species": [{"species": "MoHCl3", "name": "trichlorohydridomolybdenum", "formula": "HCl3Mo", "spin": "triplet", "⟨S²⟩_in_ωB97M-V": 2.013, "spins_tried": ["singlet", "triplet"], "electronic_energies_of_other_low_spins_over_this_one_kJ_per_mol": {"broken-symmetry singlet (a mixture of spins, with ⟨S²⟩ = 1.00 in ωB97M-V)": {"ωB97M-V": 35.6, "PBE0-D3(BJ)": 36.5, "r²SCAN-D4": 38.0, "ωB97M(2)": 34.9}}, "starts_relaxed": {"by the learned potential": 22, "by DFT, until clearly higher": 10}, "in_PBE0-D3(BJ)": {"bonds_to_the_centre": [{"ligand": "H", "count": 1, "distances_Å": {"Mo–H": 1.649}, "bond_order": 0.9, "relaxed_force_constant_N_per_m": 235, "ligand's_intrinsic_charge_e": -0.1}, {"ligand": "Cl", "count": 3, "distances_Å": {"Mo–Cl": 2.226}, "bond_order": 1.01, "relaxed_force_constant_N_per_m": 276, "ligand's_intrinsic_charge_e": -0.3}], "angles_degrees": {"Cl–Mo–Cl": [118], "Cl–Mo–H": [98]}, "centre's_charge_e": {"intrinsic": 1.0, "Bader": 1.71}, "centre's_intrinsic_spin_population": 1.91, "dipole_moment_D": 0.4, "highest_filled_level_eV": -7.33, "orbital_gap_eV": 3.93, "zero_point_energy_kJ_per_mol": 26.8, "entropy_at_298_K_J_per_mol_K": 354, "strongest_harmonic_infrared_bands_[cm⁻¹,km/mol]": [[393, 2], [420, 12], [467, 238], [2017, 45]], "atoms_Å": "Mo 0.000 0.000 0.000; H -0.163 1.026 -1.281; Cl 1.378 1.246 1.227; Cl 0.857 -1.734 -1.103; Cl -2.143 -0.092 0.598"}}, {"species": "MoCl2", "name": "molybdenum dichloride", "formula": "Cl2Mo", "spin": "quintet", "⟨S²⟩_in_ωB97M-V": 6.014, "spins_tried": ["singlet", "triplet", "quintet"], "starts_relaxed": {"by the learned potential": 26, "by DFT, until clearly higher": 9}, "in_PBE0-D3(BJ)": {"bonds_to_the_centre": [{"ligand": "Cl", "count": 2, "distances_Å": {"Mo–Cl": 2.263}, "bond_order": 0.94, "relaxed_force_constant_N_per_m": 241, "ligand's_intrinsic_charge_e": -0.41}], "angles_degrees": {"Cl–Mo–Cl": [130]}, "centre's_charge_e": {"intrinsic": 0.82, "Bader": 1.15}, "centre's_intrinsic_spin_population": 3.93, "dipole_moment_D": 2.56, "highest_filled_level_eV": -6.72, "orbital_gap_eV": 3.21, "zero_point_energy_kJ_per_mol": 5.2, "entropy_at_298_K_J_per_mol_K": 314, "strongest_harmonic_infrared_bands_[cm⁻¹,km/mol]": [[375, 20], [419, 106]], "atoms_Å": "Mo 0.000 0.000 0.000; Cl 1.578 1.509 -0.592; Cl -2.187 -0.127 -0.564"}}, {"species": "HCl", "name": "hydrogen chloride", "formula": "HCl", "smiles": "Cl", "spin": "singlet"}], "notes_on_the_results": {"doubts": ["In ωB97M-V, the saddle is a mixture of spins (⟨S²⟩ is 2.84, against 2.00 for a pure triplet), and its energy isn't corrected for that.", "The DFT code warned of the saddle in CCSD(T) (excited root, other roots), so that method's value is less sure."]}, "run_times": ["search over shapes, conformers and spins, with the learned potential OrbMol-v2, 3 runs (2 to 5 atoms): 9 to 14 s each on 4 vCPUs (AMD EPYC).", "PBE0-D3(BJ) relaxations and vibrations, in the DFT code, 3 runs (2 to 5 atoms): 4 to 1,663 s each on 4 vCPUs (AMD EPYC).", "single points in four functionals, with PBE0's charges and bond orders, in the DFT code, 5 runs (2 to 5 atoms): 8 to 204 s each on 4 vCPUs (AMD EPYC).", "PBE0 single points without and with spin–orbit coupling, in the DFT code, 4 runs (2 to 5 atoms): 3 to 95 s each on 4 vCPUs (AMD EPYC).", "CCSD(T) in a triple-zeta basis, and MP2 in a quadruple-zeta one, in the DFT code, 3 runs (3 to 5 atoms): 31 to 385 s each on 8 vCPUs (AMD EPYC).", "CCSD(T) in a triple-zeta basis, and MP2 in a quadruple-zeta one, in the DFT code (2 atoms): 3 s on 4 vCPUs (AMD EPYC).", "search for the saddle point, with the learned potential OrbMol-v2 (5 atoms): 49 s on 4 vCPUs (AMD EPYC).", "PBE0-D3(BJ) saddle search and vibrations, in the DFT code (5 atoms): 807 s on 4 vCPUs (AMD EPYC)."]}